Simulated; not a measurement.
{"formula": "Cd2ZnSe3", "space_group": "Imm2", "property": "quasiparticle band gap", "method": {"name": "G₀W₀ from r²SCAN, without phonons or spin–orbit coupling, but for the values that name the coupling", "program": "dft", "known_error": "In our tests on 44 semiconductors without heavy atoms, none an oxide, G₀W₀ from r²SCAN missed the measured band gap by 0.15 eV on average, and was more often too wide."}, "notes": ["For the gap with spin–orbit coupling, each band edge is moved as the coupling moves it in r²SCAN.", "The DFT code gives the quasiparticle levels, and our own scripts extrapolate them in plane waves and k-points and interpolate them onto a denser mesh of k-points."], "structure": {"cell": {"a": 4.179, "b": 12.61, "c": 5.976}, "sites": [["Cd", "4d", 0, 0.3367, 0], ["Zn", "2a", 0, 0, 0.0014], ["Se", "2b", 0, 0.5, 0.7237], ["Se", "4d", 0, 0.1586, 0.7676]], "relaxed_in": "r²SCAN+rVV10", "starting_structure": "a calculated one from the Alexandria database"}, "values": {"band_gap_eV": 1.91, "gap_type": "direct", "valence_top_at": "Γ", "conduction_bottom_at": "Γ", "least_direct_gap_eV": 1.91, "numerical_error_eV": 0.06, "quasiparticle_weight_at_valence_top": 0.78, "quasiparticle_weight_at_conduction_bottom": 0.81, "gap_between_the_same_states_in_r²SCAN_eV": 1.23, "gap_between_the_same_states_with_bare_exchange_eV": 7.0, "band_gap_with_spin_orbit_eV": 1.82, "least_direct_gap_with_spin_orbit_eV": 1.82}, "measured": ["Measured on ZnCd2Se3 (alloy, P63mc): band gap 1.99 eV (295 K, photoluminescence)."], "ground_state": {"method": "r²SCAN+rVV10", "program": "dft", "energy_above_hull_meV_per_atom": 8, "band_gap_eV": 1.18, "magnetic_order": "none"}, "notes_on_the_results": {"notes": ["G₀W₀ starts from r²SCAN without rVV10, whose gap on this structure is 1.23 eV.", "On 144 k-points, with the screening and the empty bands cut off at 100 eV, G₀W₀'s gap is an unconverged 1.82 eV. Extrapolating the mesh, from 72 and 144 points, changes that by +0.02 eV. Extrapolating the basis, by runs with harder PAW files and cutoffs of up to 260 eV on a coarser mesh, and by a remainder that is fitted to higher cutoffs in small cells, changes it by +0.07 eV. The numerical error is about ±0.06 eV, mostly from the basis."]}, "run_times": {"this_property": ["G₀W₀@r²SCAN quasiparticle energies with their ground state, 4 runs (6 atoms): from 11 s (2×2×2 k-mesh, 408 bands, 100 eV screening cutoff) to 36 s (36 k-points, 408 bands, 100 eV screening cutoff) on 4 vCPUs (AMD EPYC), summing to 92 s.", "G₀W₀@r²SCAN quasiparticle energies with their ground state, 3 runs (6 atoms): from 25 s (72 k-points, 408 bands, 100 eV screening cutoff) to 48 s (144 k-points, 408 bands, 100 eV screening cutoff) on 16 vCPUs (AMD EPYC), summing to 1.7 min.", "r²SCAN+rVV10 single point with band energies, 2 runs (6 atoms, 64 k-points): 8 s (bands at 17 k-points) and 10 s (bands at 16 k-points) on 4 vCPUs (AMD EPYC).", "r²SCAN single point, 2 runs (6 atoms): 7 s (64 k-points) and 7 s (243 k-points) on 4 vCPUs.", "r²SCAN single point with band energies (6 atoms, 64 k-points, bands at 78 k-points): 6 s on 16 vCPUs (AMD EPYC).", "r²SCAN single point with band energies (6 atoms, 64 k-points, bands at 4 k-points): 8 s on 4 vCPUs (Intel Xeon 6975P-C).", "r²SCAN+SOC single point with band energies (6 atoms, 64 k-points, with a search for the band edges over many further k-points): 13 s on 16 vCPUs (AMD EPYC).", "Together these used 41 vCPU-minutes."]}}